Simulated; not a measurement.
{"formula": "LiLaBe2H8", "space_group": "P-3", "property": "effective masses", "method": {"name": "r²SCAN without spin–orbit coupling or phonons, as the bare bands' conductivity masses, averaged over each edge's carriers at 300 K", "program": "The DFT code and BoltzTraP2 26.3.1", "known_error": "In our tests against HSE06 with spin–orbit coupling, r²SCAN's mean masses were 8% off for the electrons of 12 semiconductors and 13% off for the holes of nine, which were mostly too light."}, "notes": ["A carrier's mass is the harmonic mean over directions.", "The distance to the next band is the least at one k-point, among the states within 0.1 eV of the edge.", "Coordinates of k are in the reciprocal axes of the conventional cell.", "The remaining notes are on the crystal's structure and ground state.", "The gap in r²SCAN is typically 20 to 30% too narrow, by our tests."], "values": {"electron_mass_mₑ": 1.6, "electron_masses_by_direction_mₑ": {"in the ab plane": 1.3, "along c": 3.3}, "electron_density_of_states_mass_mₑ": 2.9, "effective_density_of_conduction_states_at_300_K_per_cm3": 1.3e+20, "conduction_bottom_at": "A", "distance_to_the_next_conduction_band_eV": 0.0, "hole_mass_mₑ": 1.2, "hole_masses_by_direction_mₑ": {"in the ab plane": 1.2, "along c": 1.3}, "hole_density_of_states_mass_mₑ": 4.4, "effective_density_of_valence_states_at_300_K_per_cm3": 2.4e+20, "valence_top_at": "near k = (0.16, 0.11, 0.44)", "distance_to_the_next_valence_band_eV": 0.0}, "structure": {"cell": {"a": 4.499, "c": 6.676}, "sites": [["Li", "1a", 0, 0, 0], ["La", "1b", 0, 0, 0.5], ["Be", "2d", "1/3", "2/3", 0.2487], ["H", "2d", "1/3", "2/3", 0.4735], ["H", "6g", 0.0675, 0.3316, 0.2045]], "relaxed_in": "r²SCAN", "starting_structure": "a calculated one from the Alexandria database"}, "ground_state": {"method": "r²SCAN", "program": "dft", "energy_above_hull_meV_per_atom": 0, "magnetic_order": "none"}, "notes_on_the_results": {"notes": ["Two bands meet at the conduction bottom, to within 5 meV."]}, "run_times": {"this_property": ["r²SCAN single point with band energies, 2 runs (12 atoms, 81 k-points): 3 s (bands at 1 k-point) and 7 s (bands at 78 k-points) on 4 vCPUs.", "r²SCAN single point with band energies, 4 runs (12 atoms, 81 k-points): from 3 s (bands at 293 k-points) to 3 s (bands at 320 k-points) on 16 vCPUs (AMD EPYC), summing to 12 s.", "BoltzTraP2, band interpolation and Boltzmann transport (12 atoms, 5 bands, 601 irreducible k-points): 9 s on 4 vCPUs (AMD EPYC).", "Together these used 4.5 vCPU-minutes."]}}